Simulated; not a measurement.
{"formula": "RbV3Sb5", "space_group": "P6/mmm", "property": "electric field gradients and quadrupole couplings", "method": {"name": "r²SCAN+rVV10", "program": "dft", "known_error": "In our tests on 74 crystals, none a known magnet or with a U, 83 quadrupole couplings lay typically 10% from the measured ones, but small ones can be far off, and in four salts with nearly degenerate d orbitals Fe's Mössbauer splittings were mostly 1.6 to 3 times too large."}, "notes": ["The gradients are for atoms at rest. Vzz is the tensor's principal value of largest size. A coupling is the size of eQVzz/h, for the isotope's tabulated quadrupole moment Q (Stone, IAEA, INDC(NDS)-0833, 2021). A site's number counts its element's sites in the structure's order.", "Spin–orbit coupling is left out, which can move the gradients at and beside Sb. In our tests it moved some heavy elements' by next to nothing, and Bi's in Bi₂Se₃ by over half.", "The remaining notes are on the crystal's structure and ground state.", "A non-collinear magnetic order, of which none was calculated, may be lower.", "r²SCAN+rVV10 can give a metal moments that are too large, or that the real one lacks, and can choose the wrong order."], "caution": "Some of these results are doubtful; see the notes after them.", "values": {"sites": {"Rb": {"Vzz_1e21_V_per_m2": 0.95, "asymmetry": 0.29, "isotope": "87Rb", "quadrupole_coupling_size_MHz": 3.07, "highest_NQR_line_MHz": 1.56}, "V": {"Vzz_1e21_V_per_m2": -6.23, "asymmetry": 0.53, "isotope": "51V", "quadrupole_coupling_size_MHz": 7.83, "highest_NQR_line_MHz": 1.63}, "Sb1": {"Vzz_1e21_V_per_m2": 36.4, "asymmetry": 0.01, "Vzz_axis": "along c", "isotope": "121Sb", "quadrupole_coupling_size_MHz": 477, "highest_NQR_line_MHz": 143}, "Sb2": {"Vzz_1e21_V_per_m2": -35.9, "asymmetry": 0.01, "Vzz_axis": "along c", "isotope": "121Sb", "quadrupole_coupling_size_MHz": 471, "highest_NQR_line_MHz": 141}}}, "structure": {"cell": {"a": 5.456, "c": 9.201}, "sites": [["Rb", "1a", 0, 0, 0], ["V", "3g", 0.5, 0, 0.5], ["Sb", "1b", 0, 0, 0.5], ["Sb", "4h", "1/3", "2/3", 0.2519]], "relaxed_in": "r²SCAN+rVV10", "starting_structure": "a calculated one from the Open Quantum Materials Database"}, "ground_state": {"method": "r²SCAN+rVV10", "program": "dft", "energy_above_hull_meV_per_atom": 6, "magnetic_order": "ferrimagnetic", "kind_of_order_is_decided_in_this_method": false}, "notes_on_the_results": {"notes": ["By Löwdin's projections, Sb1's p orbital along the axis of Vzz holds 1.04 electrons, and the two across it 1.29 each on average; Sb2's p orbital along the axis of Vzz holds 1.41 electrons, and the two across it 1.05 each on average. These counts move charge from anions to cations, so they compare only between sites with like neighbours, and to about 0.03 electron. In our tests such counts followed large changes of a gradient, but not always those of about 10%.", "At Rb and V, a coarser mesh of k-points may change the gradient by up to a quarter, or by 0.04 × 10²¹ V/m² where it is small.", "The gradients are those of the magnetic state, whose order, uneven filling of the orbitals or slight distortion can give a site a gradient or an asymmetry that the structure's symmetry forbids. Where it makes a site's atoms differ, the largest is given. Vzz runs from −6.23 to −5.84 at V. An NQR line leaves out the hyperfine field of that order, which would split it.", "The remaining notes are on the crystal's structure and ground state.", "The magnetic order is undecided, since most of the net moment is that of V spins, alone or in chains or layers, on which the other spins' couplings largely cancel, and no order was obtained that differs only in that these alternate.", "In its magnetic order, a distortion strains the crystal by up to 0.5% and shifts atoms by up to 0.01 Å, which is averaged out in the structure that is given."]}, "run_times": {"this_property": ["r²SCAN+rVV10 single point with electric field gradients, 2 runs (9 atoms, spin-polarised): 35 s (864 k-points) and 55 s (1,620 k-points) on 16 vCPUs (AMD EPYC).", "r²SCAN+rVV10 single point (9 atoms, 360 k-points, spin-polarised): 21 s on 16 vCPUs (AMD EPYC).", "Together these used 30 vCPU-minutes."]}}